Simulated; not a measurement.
{"formula": "LaF3", "space_group": "P6_3cm", "property": "surface energy and band edges", "of": {"face": "(1 1 -2 0)", "termination": "half a plane of F, with F at 0.89 Å beneath it as cut"}, "method": {"name": "r²SCAN on a slab, with HSE06 for the band edges that are marked so", "program": "dft", "known_error": "In our tests on ten faces, ionisation energies were on average 0.4 eV off in HSE06 and 0.8 in r²SCAN, and up to 1.1 and 1.7 too low (MgO), and seven faces' affinities 0.3 and 0.4 eV off on average, and up to 0.9 and 1.2; the surface energy is untested."}, "notes": ["The band edges are the crystal's own, and leave out the face's states in the gap.", "The cut leaves half of one plane on each side, and a face that ends in a whole plane can have very different values.", "The cut breaks 17.5 La–F (2.40 to 2.83 Å) bonds per nm², for the two new faces together.", "The slab is bare and stoichiometric. A learned potential (PET-OMat) chose its cut and starting positions, from which r²SCAN relaxed it, with its middle held. A reconstruction may have been missed.", "The remaining notes are on the crystal's structure and ground state.", "The gap of a halide in r²SCAN is typically 25 to 35% too narrow, by our tests."], "caution": "Some of these results are doubtful; see the notes after them.", "values": {"surface_energy_J_per_m2": 0.64, "ionisation_energy_eV": 8.94, "electron_affinity_eV": 1.88, "ionisation_energy_hse06_eV": 9.96, "electron_affinity_hse06_eV": 0.18, "gap_at_face_eV": 6.6, "filled_surface_states_above_valence_top_eV": 0.22, "empty_surface_states_below_conduction_bottom_eV": 0.23, "tensile_surface_stress_averaged_over_directions_N_per_m": 1.6, "outer_atoms_move_out_from_slab_middle_A": {"F": {"least": -0.09, "greatest": 0.04}}}, "measured": ["Measured on LaF3 (P-3c1): ionisation energy 11.7 eV (film, ultraviolet photoemission threshold)."], "structure": {"cell": {"a": 7.179, "c": 7.348}, "sites": [["La", "6c", 0.3267, 0, 0], ["F", "2a", 0, 0, 0.0716], ["F", "4b", "1/3", "2/3", 0.4537], ["F", "6c", 0.2802, 0, 0.3312], ["F", "6c", 0.3755, 0, 0.6686]], "relaxed_in": "r²SCAN", "starting_structure": "a calculated one from the Materials Project", "slab": {"atoms": 120, "thickness_A": 17.9, "surface_cell": {"a": 7.35, "b": 12.43, "gamma": 90.0}}}, "ground_state": {"method": "r²SCAN", "program": "dft", "energy_above_hull_meV_per_atom": 0, "magnetic_order": "none"}, "notes_on_the_results": {"notes": ["The gap is wider than any in our tests, so the band edges may be off by more than in those."]}, "run_times": {"this_property": ["The learned potential PET-OMat, first guess at the structure, which DFT may not use (24 atoms): 7 s on 4 vCPUs (AMD EPYC).", "The learned potential PET-OMat, screening and relaxations of candidate slabs, 5 runs: from 76 s (at most 128 atoms, 1 face) to 8.7 min (at most 128 atoms, 11 faces) on 16 vCPUs (AMD EPYC), summing to 17 min.", "r²SCAN single point, 5 runs (cell with vacuum): from 21 s (72 atoms, 9 k-points) to 86 s (120 atoms, 6 k-points) on 16 vCPUs (Intel Xeon), summing to 3.9 min.", "r²SCAN single point, 7 runs: from 30 s (24 atoms, 36 k-points) to 77 s (48 atoms, 9 k-points, cell with vacuum) on 4 vCPUs (Intel Xeon), summing to 5.8 min.", "r²SCAN relaxation in a fixed cell, 4 runs (cell with vacuum): from 30 s (48 atoms, 9 k-points, 7 steps) to 85 s (120 atoms, 6 k-points, 5 steps) on 16 vCPUs (Intel Xeon), summing to 3.4 min.", "r²SCAN single point with band energies, 2 runs (cell with vacuum): 2.1 min (72 atoms, 9 k-points, bands at 16 k-points) and 5.5 min (120 atoms, 6 k-points, bands at 14 k-points) on 16 vCPUs (Intel Xeon).", "r²SCAN single point with band energies (24 atoms, 3×3×3 k-mesh, bands at 1 k-point): 11 s on 4 vCPUs (Intel Xeon).", "HSE06 single point, 3 runs: from 19 s (24 atoms, 3×3×3 k-mesh) to 96 s (72 atoms, 2 k-points, cell with vacuum) on 16 vCPUs (Intel Xeon), summing to 3.3 min.", "Together these used 9.8 vCPU-hours.", "These runs were for 4 cuts of its faces together."]}}